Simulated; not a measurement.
{"formula": "Cs3La(N3)6", "space_group": "P-1", "property": "surface energy and band edges", "of": {"face": "(1 0 -1)", "terminations": ["Cs, with N at 0.10 Å and CsN at 1.11 Å beneath it as cut", "N, with N at 1.12 Å beneath it as cut"]}, "method": {"name": "r²SCAN on a slab", "program": "dft"}, "notes": ["The cut isn't flat, but goes round some atoms.", "The slab's two sides differ, so its energy and stress are their means, and any pair of numbers is in the order of the terminations.", "The slab is bare and stoichiometric. A learned potential (PET-OMat) chose its cut.", "The remaining notes are on the crystal's structure and ground state.", "r²SCAN makes azides too stable beside N₂. So an azide can seem stable though the real one would release energy by giving off N₂.", "The gap in r²SCAN is typically 20 to 30% too narrow, by our tests."], "caution": "Some of these results are doubtful; see the notes after them.", "structure": {"cell": {"a": 9.359, "b": 9.446, "c": 10.17, "alpha": 99.76, "beta": 110, "gamma": 102.03}, "sites": [["Cs", "2i", 0.186, 0.4104, 0.1666], ["Cs", "2i", 0.2315, 0.9661, 0.3871], ["Cs", "2i", 0.2756, 0.5987, 0.6345], ["La", "2i", 0.318, 0.1094, 0.8789], ["N", "1a", 0, 0, 0], ["N", "1e", 0.5, 0.5, 0], ["N", "2i", 0.0029, 0.8202, 0.6167], ["N", "2i", 0.0154, 0.6055, 0.323], ["N", "2i", 0.0563, 0.3335, 0.7552], ["N", "2i", 0.0523, 0.9744, 0.9119], ["N", "2i", 0.1069, 0.2795, 0.4068], ["N", "2i", 0.1133, 0.9228, 0.6396], ["N", "2i", 0.1237, 0.269, 0.8338], ["N", "2i", 0.1991, 0.7056, 0.0365], ["N", "2i", 0.28, 0.7821, 0.9968], ["N", "2i", 0.3646, 0.8606, 0.9566], ["N", "2i", 0.3597, 0.1474, 0.1629], ["N", "2i", 0.3882, 0.2685, 0.7141], ["N", "2i", 0.4475, 0.0838, 0.2206], ["N", "2i", 0.4651, 0.9796, 0.7208], ["N", "2i", 0.4584, 0.7121, 0.4265], ["N", "2i", 0.4661, 0.2779, 0.6444], ["N", "2i", 0.4764, 0.3914, 0.0397]], "relaxed_in": "r²SCAN", "starting_structure": "a measured one from the Crystallography Open Database", "slab": {"atoms": 132, "thickness_A": 23.9, "surface_cell": {"a": 9.45, "b": 11.22, "gamma": 109.1}}}, "values": {"mean_surface_energy_J_per_m2": null, "ionisation_energy_eV": null, "electron_affinity_eV": null}, "ground_state": {"method": "r²SCAN", "program": "dft", "energy_above_hull_meV_per_atom": 90, "magnetic_order": "none"}, "notes_on_the_results": {"notes": ["As cut, the slab has an electric field inside, from a polar cut or from charge that passes between its sides, and it wasn't relaxed. Another termination of this face needn't have one. Such a field tilts a slab's levels, and makes its energy depend on its thickness. So its figures are unreliable, and none is given as a value.", "The cut breaks 20.0 Cs–N (3.15 to 3.85 Å) and 1.0 La–N (2.71 Å) bonds per nm², besides 4.0 Cs–N (3.72 to 3.90 Å) contacts, for the two new faces together."], "on_the_method": {"known_error": "None applies, since it gives no value."}}, "run_times": {"this_property": ["The learned potential PET-OMat, first guess at the structure, which DFT may not use (44 atoms): 18 s on 4 vCPUs (AMD EPYC).", "The learned potential PET-OMat, screening and relaxations of candidate slabs, 5 runs: from 2.7 min (at most 128 atoms, 1 face) to 21 min (at most 128 atoms, 12 faces) on 16 vCPUs, summing to 52 min.", "r²SCAN relaxation in a fixed cell, 3 runs (4 k-points, cell with vacuum): from 44 s (88 atoms, 10 steps) to 2.7 min (88 atoms, 15 steps) on 16 vCPUs, summing to 5.9 min.", "r²SCAN single point, 14 runs: from 7 s (44 atoms, 24 k-points) to 12 min (132 atoms, 36 k-points, cell with vacuum) on 16 vCPUs, summing to 34 min.", "r²SCAN single point with band energies, 3 runs: from 5 s (44 atoms, 8 k-points, bands at 1 k-point) to 3.2 min (132 atoms, 9 k-points, bands at 14 k-points, cell with vacuum) on 16 vCPUs, summing to 3.4 min.", "HSE06 single point with band energies (44 atoms, 8 k-points, bands at 4 k-points): 68 s on 32 vCPUs (Intel Xeon).", "HSE06 single point (88 atoms, 4 k-points, cell with vacuum): 96 s on 16 vCPUs (AMD EPYC).", "Together these used 26 vCPU-hours.", "These runs were for 4 cuts of its faces together."]}}